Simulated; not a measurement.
{"formula": "NH4Be2(BO3)F2", "space_group": "R3", "property": "band gap under pressure", "method": {"name": "r²SCAN+rVV10, from cells of slightly less and more volume with the shape and atoms relaxed, at 0 K", "program": "dft", "known_error": "In our tests of r²SCAN on nine mostly stiff crystals without moments, the gap's dE/d ln V was on average 1.0 eV from the measured one and its dE/dP 7 meV per GPa, though a soft crystal's error per GPa can be many times that."}, "notes": ["Its molecules, chains or layers are only weakly bound to one another, so the modulus, and any slope per GPa, is rough.", "The remaining notes are on the crystal's structure and ground state.", "The gap in r²SCAN+rVV10 is typically 20 to 30% too narrow, by our tests."], "structure": {"cell": {"a": 4.439, "c": 18.847}, "sites": [["N", "3a", 0, 0, 0], ["H", "3a", 0, 0, 0.0538], ["H", "9b", 0.08, 0.5424, 0.6493], ["Be", "3a", 0, 0, 0.1939], ["Be", "3a", 0, 0, 0.8011], ["B", "3a", 0, 0, 0.4986], ["O", "9b", 0.025, 0.6679, 0.1653], ["F", "3a", 0, 0, 0.2762], ["F", "3a", 0, 0, 0.7213]], "relaxed_in": "r²SCAN+rVV10", "starting_structure": "a calculated one from the Open Quantum Materials Database"}, "values": {"gap_slope_with_pressure_meV_per_GPa": 187, "gap_slope_with_log_volume_eV": -6.3, "least_direct_gap_slope_with_log_volume_eV": -6.48, "hydrostatic_bulk_modulus_GPa": 33.6}, "ground_state": {"method": "r²SCAN+rVV10", "program": "dft", "energy_above_hull_meV_per_atom": 0, "band_gap_eV": 6.66, "magnetic_order": "none"}, "notes_on_the_results": {"notes": ["With 2% less and more volume (steps of 0.02 in ln V), and the shape and atoms relaxed, the pressure changes by +0.71 and −0.64 GPa, which is a bulk modulus of 33.6 GPa. Each 1% of volume changes a by 0.04% and c by 0.92%.", "The r²SCAN+rVV10 gap changes by +127 meV when squeezed and by −125 meV when stretched, so dE/d ln V is −6.30 eV and dE/dP is 187.3 meV per GPa.", "The least direct gap changes by +131 meV when squeezed and by −128 meV when stretched, so its dE/d ln V is −6.48 eV and its dE/dP is 192.8 meV per GPa."]}, "run_times": {"this_property": ["r²SCAN+rVV10 relaxation in a fixed cell, 5 runs (13 atoms, 392 k-points): from 7 s (1 step) to 16 s (6 steps) on 16 vCPUs (AMD EPYC), summing to 59 s.", "r²SCAN+rVV10 single point with band energies, 3 runs (13 atoms, 81 k-points, bands at 51 k-points): 8 to 10 s each on 4 vCPUs (AMD EPYC), summing to 27 s.", "Together these used 18 vCPU-minutes."]}}